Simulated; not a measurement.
{"material": "amorphous SiO₂/largely crystalline HfO₂ with an oxide layer of 75% Ce and 25% Sc", "family": "dipole layers between amorphous silica and largely crystalline hafnia", "design": {"dopant": "Ce", "codopant": "Sc", "share": 25}, "added_cations_1e14_per_cm2": {"Ce": 5.44, "Sc": 1.81}, "method": "Learned potentials made this structure. NEP89 quenched the two films, and PET-MAD relaxed them, and then, with every mass set to 25 u, melted the middle of the stack at 5000 K, held it at 3200 K for 4.5 ps, cooled it to 1400 K in 9 ps and then to 100 K, and relaxed it. r²SCAN at 500 eV (PAW, Γ point, dipole correction) then relaxed it for up to 12 steps, towards 0.12 eV/Å. Atoms tagged 0 stayed where the potentials put them, and those tagged 2 moved as one body. The undoped stacks' and crystalline oxides' values were calculated beforehand in the DFT code, with the same PAW files. A threshold shift is the vacuum step of a blank, which is the same stack with a layer of HfO₂, less this stack's.", "check_against_measurements": "This method missed its check: for six elements, differences between mean shifts were 0.32 V off, where 0.25 was allowed and predicting no change gives 0.44. That supports a large change's direction, and not its size. The other quantities are unchecked. No measured shift was compared for Ce. Measured with Sc alone, in other stacks: −0.05 V for a whole film of its oxide, with fixed charge taken out (Adachi et al., ECS Transactions 11(4), 157, 2007).", "limits": "There is no silicon channel, gate metal or fixed charge, and the layer was put at the interface by hand. The potentials have no explicit long-range electrostatics. PET-MAD's energies favour large dipoles more than r²SCAN's do, so it probably exaggerates differences between layers. The slab's free faces can set its gap. The melt's height is fixed by an assumed volume for each oxide, which the added thickness mostly repeats.", "note": "This is one small glass. Its step scatters from glass to glass by 0.6 to 1.2 V, depending on the layer, so only the mean of many is a prediction. A state's shares are as the DFT code divides it among the atoms, and another division would give other shares.", "zero_of_the_shifts": "The blank only adds HfO₂ to HfO₂, which should shift nothing, yet its vacuum step lies 0.26 ± 0.05 V from that of the stack with no layer, for an unknown cause. So the zero of these shifts is unsure by about that much, and those from the blank were mostly more negative than the measured ones.", "threshold_shift_of_all_cells_V": {"mean": -0.376, "standard_error": 0.057, "cells": 125, "mean_from_the_stack_with_no_layer": -0.111}, "r2SCAN": {"vacuum_step_hafnia_less_silica_eV": -2.233, "slab_gap_eV": 1.305, "highest_filled_state_shares": {"Si": 0.01, "O": 0.76, "Hf": 0.0, "Sc": 0.0, "Ce": 0.23}, "lowest_empty_state_shares": {"Si": 0.0, "O": 0.07, "Hf": 0.01, "Sc": 0.0, "Ce": 0.92}, "threshold_shift_V": 0.539, "largest_force_left_eV_per_angstrom": 0.094, "dopants": {"Ce": {"effective_coordination_number": 4.48, "oxygen_bond_angstrom": 2.186, "share_of_its_oxygens_on_Si": 0.33, "share_of_its_oxygens_on_Hf": 0.46}, "Sc": {"effective_coordination_number": 5.67, "oxygen_bond_angstrom": 2.114, "share_of_its_oxygens_on_Si": 0.18, "share_of_its_oxygens_on_Hf": 0.73}}, "Si_O_Si_bridges": 43, "oxygens_on_one_Si": 10, "O_O_bonds": 0}, "structure_from_the_learned_potentials": {"cell_angstrom": [10.5, 10.5, 29.0], "elements": "Si O O O O O Si O O O O O Si Si O Si O O O Si O O O Si O Si Si Si O O Si Si O Si Si Si O O O Si Si O Si O O Si O O O O O Si O Si O O O O Si O Si O Si O O O O O O O O O O O O O O O Hf Hf O O O O O Hf Hf Hf Hf O O O O O O O Hf O Hf Hf O Hf O Hf Hf O O O O O Hf O O O O O O Hf O O O Hf O O Hf Hf O Hf O O Hf O Hf Hf O Hf O O O O O O Hf Hf O Sc Ce O O O O O O O O O O Ce O Ce O O Ce O Ce Sc Ce", "tags": "11011111001111111000010010000111011000100000100000101010101000101110011111122212122121211121221121222221222111211212211212111112221221221112221111111111111111111111111", "positions_angstrom": [[9.864, 1.524, 11.667], [2.148, 7.395, 14.145], [5.498, 1.942, 7.617], [5.293, 8.167, 11.701], [9.492, 4.222, 13.98], [3.651, 7.385, 9.915], [2.389, 6.651, 9.233], [1.932, 2.648, 14.641], [8.62, 5.064, 6.518], [3.021, 6.167, 7.824], [9.363, 0.051, 12.132], [8.092, 5.07, 11.834], [6.579, 8.695, 10.773], [8.279, 3.881, 12.961], [3.698, 6.028, 12.1], [9.324, 9.285, 13.197], [5.864, 5.862, 10.556], [2.45, 4.68, 5.615], [6.457, 4.384, 7.847], [3.416, 8.642, 6.079], [3.221, 0.674, 7.257], [8.14, 5.757, 9.16], [1.993, 8.897, 6.875], [6.089, 3.212, 6.795], [5.045, 10.271, 14.184], [8.752, 9.887, 7.14], [2.376, 6.126, 6.309], [6.188, 8.374, 7.63], [5.011, 3.895, 5.792], [3.834, 1.555, 9.734], [2.547, 4.953, 11.602], [4.008, 2.165, 11.252], [9.232, 0.253, 5.84], [7.5, 6.014, 10.638], [0.943, 10.247, 15.413], [0.744, 7.982, 7.401], [3.233, 3.182, 7.61], [9.786, 8.64, 7.312], [1.104, 7.6, 8.936], [7.53, 5.58, 7.634], [8.826, 3.444, 6.419], [0.48, 1.343, 7.458], [0.002, 1.269, 5.898], [3.533, 9.895, 5.048], [1.906, 5.465, 10.192], [3.462, 3.5, 6.011], [7.404, 2.807, 5.948], [4.726, 8.61, 7.012], [8.807, 0.345, 8.459], [3.287, 2.171, 5.104], [7.776, 9.126, 13.614], [3.953, 1.818, 8.159], [0.653, 1.841, 12.549], [2.821, 0.724, 5.651], [3.351, 3.622, 11.23], [9.991, 2.781, 5.491], [7.127, 1.015, 15.089], [9.069, 2.975, 7.961], [4.643, 6.814, 11.064], [6.768, 6.92, 7.212], [9.789, 1.638, 8.518], [0.836, 6.633, 6.471], [1.98, 1.58, 13.447], [7.237, 9.408, 6.966], [5.523, 2.116, 11.737], [10.188, 1.76, 10.09], [1.389, 4.849, 12.668], [3.229, 7.18, 5.398], [1.272, 0.677, 5.137], [7.754, 7.584, 11.015], [6.979, 3.513, 13.865], [6.142, 8.566, 9.216], [1.499, 10.159, 18.888], [9.013, 5.439, 20.305], [0.396, 1.019, 16.282], [10.149, 5.399, 23.902], [2.092, 5.404, 23.942], [7.66, 3.656, 22.134], [10.414, 3.71, 19.834], [0.944, 0.149, 23.522], [6.389, 8.941, 20.016], [10.186, 3.648, 21.945], [2.093, 8.898, 23.942], [6.547, 0.303, 18.176], [4.894, 5.41, 23.883], [10.405, 0.242, 19.84], [3.524, 8.903, 22.407], [7.647, 5.4, 18.391], [2.484, 5.467, 18.697], [3.824, 8.89, 20.09], [4.895, 1.91, 23.885], [9.328, 8.892, 20.199], [10.186, 7.15, 21.946], [4.935, 7.155, 21.925], [9.052, 1.915, 20.302], [6.516, 7.235, 18.136], [8.777, 5.406, 22.43], [3.734, 3.789, 18.358], [8.776, 1.906, 22.429], [0.944, 7.151, 23.524], [7.662, 7.158, 22.134], [6.185, 0.158, 23.517], [4.894, 8.908, 23.881], [2.813, 8.809, 17.946], [0.946, 3.65, 23.524], [2.406, 0.15, 22.124], [4.934, 3.654, 21.929], [1.206, 3.812, 18.075], [8.984, 7.088, 18.307], [3.756, 5.448, 20.299], [6.186, 3.657, 23.517], [9.023, 3.794, 18.437], [6.261, 5.391, 19.897], [7.334, 5.408, 23.946], [3.79, 1.864, 20.22], [2.408, 3.654, 22.127], [10.149, 8.907, 23.901], [7.788, 8.848, 18.534], [1.386, 7.33, 18.605], [2.096, 1.9, 23.941], [0.865, 5.266, 15.791], [6.186, 7.158, 23.514], [3.954, 0.204, 18.106], [9.129, 6.973, 15.015], [5.147, 7.189, 19.736], [6.709, 3.153, 15.856], [3.823, 6.958, 18.197], [3.525, 1.903, 22.41], [7.336, 1.91, 23.952], [7.658, 0.16, 22.135], [5.149, 3.637, 19.797], [7.334, 8.909, 23.947], [3.524, 5.405, 22.409], [5.176, 0.156, 19.793], [2.406, 7.153, 22.122], [8.776, 8.909, 22.428], [6.304, 1.913, 20.139], [10.0, 9.882, 14.662], [1.065, 5.354, 20.142], [4.933, 0.156, 21.928], [10.154, 1.9, 23.898], [10.184, 0.147, 21.943], [10.303, 7.019, 19.822], [7.785, 1.974, 18.703], [7.655, 9.172, 16.538], [8.74, 0.328, 16.13], [6.633, 0.735, 12.957], [6.847, 10.207, 11.111], [8.609, 2.478, 12.133], [4.261, 8.954, 16.389], [3.163, 1.337, 12.371], [9.069, 0.192, 18.297], [10.202, 8.081, 12.666], [7.255, 5.124, 16.386], [1.018, 1.983, 19.904], [6.489, 3.501, 18.176], [1.971, 0.086, 14.191], [7.189, 7.27, 15.346], [8.383, 2.282, 16.651], [0.217, 3.449, 15.842], [1.607, 9.129, 16.324], [5.052, 2.165, 16.205], [3.797, 8.496, 14.28], [5.414, 7.058, 14.449], [2.548, 1.887, 18.325], [5.41, 0.216, 16.245], [0.305, 6.326, 13.822]]}, "structure_after_r2SCAN": {"cell_angstrom": [10.5, 10.5, 29.0], "elements": "Si O O O O O Si O O O O O Si Si O Si O O O Si O O O Si O Si Si Si O O Si Si O Si Si Si O O O Si Si O Si O O Si O O O O O Si O Si O O O O Si O Si O Si O O O O O O O O O O O O O O O Hf Hf O O O O O Hf Hf Hf Hf O O O O O O O Hf O Hf Hf O Hf O Hf Hf O O O O O Hf O O O O O O Hf O O O Hf O O Hf Hf O Hf O O Hf O Hf Hf O Hf O O O O O O Hf Hf O Sc Ce O O O O O O O O O O Ce O Ce O O Ce O Ce Sc Ce", "tags": "11011111001111111000010010000111011000100000100000101010101000101110011111122212122121211121221121222221222111211212211212111112221221221112221111111111111111111111111", "positions_angstrom": [[10.057, 1.696, 11.644], [2.297, 7.714, 14.035], [5.498, 1.942, 7.617], [5.401, 8.327, 11.637], [9.674, 4.383, 13.899], [3.725, 7.479, 9.855], [2.439, 6.722, 9.228], [2.197, 2.825, 14.642], [8.62, 5.064, 6.518], [3.021, 6.167, 7.824], [9.512, 0.271, 12.176], [8.251, 5.246, 11.779], [6.707, 8.816, 10.704], [8.458, 4.064, 12.885], [3.83, 6.223, 12.086], [9.516, 9.408, 13.113], [5.97, 5.997, 10.532], [2.45, 4.68, 5.615], [6.457, 4.384, 7.847], [3.416, 8.642, 6.079], [3.221, 0.674, 7.257], [8.207, 5.792, 9.118], [1.993, 8.897, 6.875], [6.089, 3.212, 6.795], [5.308, 10.504, 14.0], [8.752, 9.887, 7.14], [2.376, 6.126, 6.309], [6.188, 8.374, 7.63], [5.011, 3.895, 5.792], [3.86, 1.606, 9.741], [2.746, 5.073, 11.6], [4.221, 2.362, 11.152], [9.232, 0.253, 5.84], [7.606, 6.138, 10.581], [1.192, 10.401, 15.263], [0.744, 7.982, 7.401], [3.233, 3.182, 7.61], [9.786, 8.64, 7.312], [1.13, 7.634, 8.938], [7.53, 5.58, 7.634], [8.826, 3.444, 6.419], [0.48, 1.343, 7.458], [0.002, 1.269, 5.898], [3.533, 9.895, 5.048], [1.972, 5.596, 10.265], [3.462, 3.5, 6.011], [7.404, 2.807, 5.948], [4.726, 8.61, 7.012], [8.807, 0.345, 8.459], [3.287, 2.171, 5.104], [7.966, 9.268, 13.527], [3.953, 1.818, 8.159], [0.864, 2.056, 12.491], [2.821, 0.724, 5.651], [3.645, 3.854, 11.073], [9.991, 2.781, 5.491], [7.372, 1.252, 14.955], [9.069, 2.975, 7.961], [4.751, 6.964, 10.996], [6.768, 6.92, 7.212], [9.789, 1.638, 8.518], [0.836, 6.633, 6.471], [2.2, 1.813, 13.396], [7.237, 9.408, 6.966], [5.766, 2.276, 11.515], [10.296, 1.8, 10.052], [1.668, 4.876, 12.732], [3.229, 7.18, 5.398], [1.272, 0.677, 5.137], [7.878, 7.708, 10.929], [7.134, 3.722, 13.751], [6.158, 8.608, 9.202], [1.959, 10.392, 18.696], [9.499, 5.66, 20.079], [0.598, 1.201, 16.054], [10.658, 5.645, 23.683], [2.601, 5.65, 23.722], [8.169, 3.902, 21.914], [10.898, 3.939, 19.591], [1.453, 0.395, 23.302], [6.859, 9.183, 19.802], [10.696, 3.894, 21.725], [2.602, 9.144, 23.722], [6.969, 0.581, 17.979], [5.403, 5.656, 23.664], [10.873, 0.486, 19.61], [4.034, 9.149, 22.187], [8.102, 5.63, 18.164], [2.955, 5.706, 18.497], [4.3, 9.121, 19.902], [5.404, 2.156, 23.665], [9.812, 9.126, 19.993], [10.695, 7.396, 21.726], [5.444, 7.401, 21.705], [9.547, 2.18, 20.08], [6.971, 7.454, 17.931], [9.286, 5.652, 22.21], [4.214, 4.053, 18.161], [9.286, 2.152, 22.209], [1.454, 7.397, 23.304], [8.171, 7.404, 21.914], [6.694, 0.404, 23.297], [5.403, 9.154, 23.661], [3.234, 9.035, 17.744], [1.455, 3.896, 23.304], [2.915, 0.396, 21.904], [5.443, 3.9, 21.709], [1.698, 4.043, 17.84], [9.437, 7.324, 18.094], [4.243, 5.7, 20.091], [6.696, 3.903, 23.297], [9.522, 4.035, 18.16], [6.744, 5.625, 19.689], [7.843, 5.654, 23.727], [4.271, 2.11, 19.971], [2.918, 3.9, 21.907], [10.658, 9.152, 23.681], [8.248, 9.069, 18.339], [1.847, 7.553, 18.412], [2.605, 2.146, 23.722], [1.008, 5.519, 15.673], [6.696, 7.404, 23.294], [4.388, 0.4, 17.908], [9.304, 7.132, 14.755], [5.615, 7.421, 19.522], [6.964, 3.339, 15.739], [4.288, 7.189, 17.99], [4.035, 2.149, 22.19], [7.846, 2.156, 23.732], [8.167, 0.406, 21.915], [5.626, 3.874, 19.603], [7.843, 9.155, 23.728], [4.034, 5.651, 22.189], [5.634, 0.399, 19.578], [2.915, 7.399, 21.902], [9.285, 9.155, 22.208], [6.795, 2.15, 19.981], [10.26, 9.909, 14.574], [1.544, 5.582, 19.933], [5.442, 0.402, 21.708], [10.663, 2.146, 23.678], [10.694, 0.392, 21.723], [10.764, 7.25, 19.603], [8.229, 2.193, 18.515], [7.967, 9.403, 16.375], [9.014, 0.548, 15.93], [6.866, 0.937, 12.789], [7.046, 10.32, 10.995], [8.808, 2.673, 12.061], [4.604, 9.14, 16.156], [3.426, 1.653, 12.376], [9.485, 0.416, 18.103], [10.385, 8.261, 12.461], [7.576, 5.324, 16.214], [1.504, 2.22, 19.614], [6.934, 3.715, 18.005], [2.183, 0.276, 14.03], [7.378, 7.479, 15.226], [8.706, 2.522, 16.452], [0.424, 3.679, 15.734], [1.934, 9.381, 16.217], [5.297, 2.356, 16.146], [4.053, 8.668, 14.019], [5.61, 7.216, 14.288], [3.064, 2.161, 18.032], [5.732, 0.388, 16.045], [0.529, 6.525, 13.665]]}, "run_times": ["melt and quench of 2 cells with the learned potential PET-MAD, 64 runs (167 atoms): 2,553 to 7,236 s each on 4 vCPUs (AMD EPYC, Intel Xeon).", "r²SCAN relaxation, 128 runs (167 atoms): 514 to 8,829 s each on 16 vCPUs (AMD EPYC, Intel Xeon).", "HSE06 single point, 4 runs (167 atoms): 463 to 1,348 s each on 16 vCPUs (AMD EPYC, Intel Xeon)."]}